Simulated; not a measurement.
{"formula": "BaLa2O4", "space_group": "Pnma", "property": "point defect", "of": {"defect": "K on Ba's site"}, "method": {"name": "HSE06 supercell at one k-point, with the atoms held where r²SCAN left them after a search in PBEsol, and corrected for its size", "program": "VASP 6.6.1, with our DFT code for the band gap and the permittivities, and pydefect 0.10.1 for the correction", "known_error": "Only two deep acceptors' levels were checked, which were 0.06 and 0.13 eV deeper than measured."}, "notes": ["Charges from +1 to −1 were calculated, in a supercell of 84 atoms whose images lie 10.7 Å apart. There, at one mean-value k-point, away from Γ, VASP relaxed eight defect structures with PBEsol, and then, with r²SCAN, the best at each charge that the defect held. A relaxation stops, often at its first step in the second functional, once it is predicted to gain under 4 meV more in the first or 8 meV in the second, and that gain is counted. One that runs out of steps may have up to 50 meV left. The size correction (after Kumagai and Oba) uses a static permittivity of 24 to 32 by axis.", "This K has no valence electron left to give once the defect's charge is −1, so at +1 the further holes are on the host's atoms, some of which may have formed a new bond. Only the nearest neighbours are listed, so longer bonds may be left out.", "The remaining notes are on the crystal's structure and ground state.", "The gap in r²SCAN is typically 20 to 30% too narrow, by our tests."], "caution": "Some of these results are doubtful; see the notes after them.", "values": {"host_band_gap_eV": 4.55, "stable_charges": null, "transition_levels": [{"charges": "+1/-1", "above_valence_band_eV": null, "below_conduction_band_eV": null}]}, "structure": {"cell": {"a": 10.715, "b": 3.703, "c": 12.652}, "sites": [["Ba", "4c", 0.2508, 0.25, 0.1456], ["La", "4c", 0.0733, 0.25, 0.8851], ["La", "4c", 0.0844, 0.25, 0.3886], ["O", "4c", 0.0684, 0.25, 0.5778], ["O", "4c", 0.2852, 0.25, 0.8219], ["O", "4c", 0.3726, 0.25, 0.5164], ["O", "4c", 0.4915, 0.25, 0.2837]], "relaxed_in": "r²SCAN", "starting_structure": "a calculated one from the Materials Project"}, "ground_state": {"method": "r²SCAN", "program": "our DFT code", "energy_above_hull_meV_per_atom": 0, "magnetic_order": "none"}, "notes_on_the_results": {"notes": ["VASP then ran HSE06 on three of the defect's structures and on the perfect cell, with the atoms held. Those are the states that were stable in r²SCAN or might become so, and the hybrid hasn't tested any other charge. The valence-band top is the perfect cell's highest level, moved by r²SCAN's step from its k-point to the true top, and the gap of 4.5 eV is HSE06's by our DFT code.", "The study in r²SCAN has these doubts. At a charge of +1, but for the move of the valence-band top to HSE06's, holes are bound hardly more deeply than in the perfect crystal, if at all, and may lie on the host. So that charge isn't counted. Whether a charge more positive than −1 is stable isn't known, since that turns on an energy that this method can't give. The hybrid ran only on its structures, so a level beside a charge of +1 isn't settled here either.", "As the Fermi level rises through the gap, the defect's charge seems to go from +1 to −1. (+1/−1) isn't settled, and came out 0.81 eV above the valence-band top and 3.73 eV below the conduction-band bottom. It takes more than one electron at once (negative U), and there the charge 0 lies 0.47 eV higher.", "Counting from the valence-band top, the study from r²SCAN's energies, in the same gap, has (+1/−1) at 0.70 eV. Not all of that study's levels are settled.", "At a charge of −1, it has 8 O at 2.89 to 3.24 Å and 2 La at 3.49 to 3.53 Å, where Ba had 8 O at 2.80 to 3.12 Å and 2 La at 3.55 to 3.60 Å. At a charge of +1, it has 8 O at 2.61 to 3.13 Å, where Ba had 8 O at 2.80 to 3.12 Å, and one O atom has moved 1.2 Å off its site.", "At a charge of +1, HSE06 leaves a force of 0.7 eV/Å, net of any in the perfect cell, on an atom, so that state might gain up to some tenths of an eV by relaxing.", "Much of the conduction-band bottom lies on La, whose 4f levels r²SCAN misplaces, so the defect's levels are less sure than usual.", "HSE06 often makes so wide a gap too narrow, by a few tenths of an eV or, in the widest, by over 2 eV, so levels may lie further from one edge or both than is given, and one just inside the true gap may be missed.", "The remaining notes are on the crystal's structure and ground state.", "Learned potentials relaxed some other structures of this formula and put them higher, and DFT didn't calculate them, so one may still be lower."]}, "run_times": {"this_property": ["Our DFT code, r²SCAN single point (28 atoms, 20 k-points): 31 s on 4 vCPUs (AMD EPYC).", "Our DFT code, HSE06 single point with band energies (28 atoms, 12 k-points, bands at 2 k-points): 4.3 min on 16 vCPUs (AMD EPYC).", "Our DFT code, r²SCAN single point with band energies (28 atoms, 48 k-points, bands at 4 k-points): 13 s on 16 vCPUs (AMD EPYC).", "Our DFT code, r²SCAN DFPT Γ-point phonons, permittivity and Born charges with their ground state (28 atoms, 20 k-points, further k-points of its own for the field's response): 88 s on 16 vCPUs (AMD EPYC).", "pydefect, finite-size charge corrections, 17 runs: 2 to 6 s each on 4 vCPUs, summing to 59 s.", "Its runs, timed or not, include those on the perfect crystal, and the semilocal search for the defect's structures."]}}